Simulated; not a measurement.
{"formula": "Ba3AgAu", "space_group": "P-1", "property": "relaxed structure and formation energy", "method": {"name": "r²SCAN", "program": "dft", "known_error": "On alloys and other crystals with few anions or none in our tests, it missed measured formation enthalpies by 0.05 eV per atom and volumes by 1.5% on average. Its competing phases and elements may have used any of our builds. Put on one zero, their energies agreed within 0.13 meV per atom in nine of ten, but about one magnetic run in fifty ended in another state."}, "notes": ["The values with spin–orbit coupling rest on a further run, with no atom moved. All the others leave it out.", "The hull is built from a list of measured and predicted phases of these elements, in the same method. Most of those were relaxed by a learned potential and then loosely by DFT, which in a few left the potential's cell as it was.", "In our tests the cohesive energies of 22 transition metals missed by 0.4 eV per atom on average, and a compound carries its elements' errors in proportion.", "The states at the Fermi level are averaged over about 0.1 eV.", "A label such as Ba1 counts that element's sites, in the structure's order.", "The formation energy is relative to bcc Ba, fcc Ag and fcc Au."], "caution": "Some of these results are doubtful; see the notes after them.", "structure": {"cell": {"a": 6.764, "b": 8.295, "c": 8.284, "alpha": 97.76, "beta": 105.68, "gamma": 106.83}, "sites": [["Ba", "2i", -0.0695, 0.4449, 0.2148], ["Ba", "2i", 0.259, 0.116, 0.893], ["Ba", "2i", 0.4294, 0.2108, 0.4621], ["Ag", "2i", 0.0677, 0.8413, 0.4878], ["Au", "2i", 0.2377, 0.8353, 0.1685]], "relaxed_in": "r²SCAN", "before_relaxation": {"source": "a calculated one from the Alexandria database", "space_group": "P-1", "cell": {"a": 6.746, "b": 8.07, "c": 9.072, "alpha": 97.53, "beta": 99.7, "gamma": 113.72}, "sites": [["Ba", "2i", 0.0184, 0.467, 0.2324], ["Ba", "2i", 0.285, 0.1546, 0.8663], ["Ba", "2i", 0.4298, 0.1905, 0.3896], ["Ag", "2i", 0.0403, 0.8312, 0.5024], ["Au", "2i", 0.2057, 0.8447, 0.0937]]}}, "values": {"formation_energy_eV_per_atom": -0.416, "energy_above_hull_meV_per_atom": 27, "cohesive_energy_eV_per_atom": 2.9, "band_gap_eV": 0.0, "states_at_fermi_level_per_eV_per_atom": 0.89, "unenhanced_sommerfeld_coefficient_mJ_per_K2_per_mol_of_atoms": 2.11, "density_g_per_cm3": 5.71, "volume_Å3_per_atom": 41.67, "magnetic_order": "none", "formation_energy_with_spin_orbit_eV_per_atom": -0.416, "band_gap_with_spin_orbit_eV": 0.0, "states_at_fermi_level_with_spin_orbit_per_eV_per_atom": 0.87, "dimensions_of_bonding": 3, "is_polar": false, "nearest_neighbours_Å": {"Ag–Ag": 3.03, "Ag–Au": 3.16, "Ba–Au": 3.35}, "neighbours": {"Ba1": "2 Au at 3.36 and 3.44 Å, 2 Ag at 3.45 and 3.64 Å and 8 Ba at 4.07 to 4.53 Å", "Ba2": "3 Au (1 at 3.41, 1 at 3.47 and 1 at 3.49 Å), 2 Ag at 3.46 and 3.47 Å and 8 Ba at 4.14 to 4.56 Å", "Ba3": "2 Au at 3.35 and 3.42 Å, 3 Ag (1 at 3.40, 1 at 3.41 and 1 at 3.47 Å) and 3 Ba (1 at 3.97, 1 at 4.14 and 1 at 4.31 Å)", "Ag": "1 Ag at 3.03 Å, 1 Au at 3.16 Å and 7 Ba at 3.40 to 3.64 Å", "Au": "1 Ag at 3.16 Å and 7 Ba at 3.35 to 3.49 Å"}, "lowest_mixture_of_other_formulas": [{"formula": "Ba2Au", "space_group": "Fd-3m", "share_of_atoms": 0.6, "formation_energy_eV_per_atom": -0.562, "structure_is_from": "Alexandria"}, {"formula": "BaAg", "space_group": "Pnma", "share_of_atoms": 0.4, "formation_energy_eV_per_atom": -0.267, "structure_is_from": "the Materials Project"}], "energy_above_that_mixture_meV_per_atom": 27}, "notes_on_the_results": {"notes": ["DFT reaches this structure both by itself and after a learned potential has taken the relaxation's first steps. No distortion of lower symmetry was looked for, except any that an order of spins or orbitals brings, so the crystal may be unstable against one.", "The crystal's relaxation moved far from the starting structure.", "Another structure of this formula, one from Alexandria in space group Pnma, lies 4 meV per atom above the crystal, which counts as a tie, and its volume is about 2% smaller.", "No lower state came from starting with parallel or opposed spins."]}, "run_times": {"relaxation_and_ground_state": ["The learned potential PET-MAD, first guess at the structure, which DFT may not use (10 atoms): 10 s on 4 vCPUs (Intel Xeon).", "r²SCAN single point, 12 runs: from 9 s (10 atoms, 96 k-points, light settings) to 1.9 min (20 atoms, 48 k-points, spin-polarised, light settings) on 16 vCPUs (AMD EPYC), summing to 6.6 min.", "r²SCAN single point (10 atoms, 24 k-points, spin-polarised): 35 s on 4 vCPUs (AMD EPYC).", "r²SCAN relaxation, 5 runs (10 atoms): from 34 s (96 k-points, 6 steps) to 61 s (112 k-points, 12 steps) on 16 vCPUs (AMD EPYC), summing to 3.5 min.", "r²SCAN single point with band energies (10 atoms, 120 k-points, bands at 314 k-points): 29 s on 16 vCPUs (AMD EPYC).", "r²SCAN single point with density of states (10 atoms, 60 k-points, 480-point k-mesh for the density of states): 19 s on 16 vCPUs (AMD EPYC).", "r²SCAN+SOC single point with density of states (10 atoms, 60 k-points, 480-point k-mesh for the density of states): 87 s on 16 vCPUs (AMD EPYC).", "Together these used 3.3 vCPU-hours."]}}